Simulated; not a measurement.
{"material": "amorphous SiO₂/largely crystalline HfO₂ with an oxide layer of 75% B and 25% Ag", "family": "dipole layers between amorphous silica and largely crystalline hafnia", "design": {"dopant": "Ag", "codopant": "B", "share": 75}, "added_cations_1e14_per_cm2": {"Ag": 1.81, "B": 5.44}, "method": "Learned potentials made this structure. NEP89 quenched the two films, and PET-MAD relaxed them, and then, with every mass set to 25 u, melted the middle of the stack at 5000 K, held it at 3200 K for 4.5 ps, cooled it to 1400 K in 9 ps and then to 100 K, and relaxed it. r²SCAN at 500 eV (PAW, Γ point, dipole correction) then relaxed it for up to 12 steps, towards 0.12 eV/Å. Atoms tagged 0 stayed where the potentials put them, and those tagged 2 moved as one body. The undoped stacks' and crystalline oxides' values were calculated beforehand in the DFT code, with the same PAW files. A threshold shift is the vacuum step of a blank, which is the same stack with a layer of HfO₂, less this stack's.", "check_against_measurements": "This method missed its check: for six elements, differences between mean shifts were 0.32 V off, where 0.25 was allowed and predicting no change gives 0.44. That supports a large change's direction, and not its size. The other quantities are unchecked. No measured shift was compared for Ag. No measured shift was compared for B.", "limits": "There is no silicon channel, gate metal or fixed charge, and the layer was put at the interface by hand. The potentials have no explicit long-range electrostatics. PET-MAD's energies favour large dipoles more than r²SCAN's do, so it probably exaggerates differences between layers. The slab's free faces can set its gap. The melt's height is fixed by an assumed volume for each oxide, which the added thickness mostly repeats.", "note": "This is one small glass. Its step scatters from glass to glass by 0.6 to 1.2 V, depending on the layer, so only the mean of many is a prediction. A state's shares are as the DFT code divides it among the atoms, and another division would give other shares.", "zero_of_the_shifts": "The blank only adds HfO₂ to HfO₂, which should shift nothing, yet its vacuum step lies 0.26 ± 0.05 V from that of the stack with no layer, for an unknown cause. So the zero of these shifts is unsure by about that much, and those from the blank were mostly more negative than the measured ones.", "threshold_shift_of_all_cells_V": {"mean": -0.613, "standard_error": 0.095, "cells": 127, "mean_from_the_stack_with_no_layer": -0.352}, "r2SCAN": {"vacuum_step_hafnia_less_silica_eV": -1.397, "slab_gap_eV": 3.755, "highest_filled_state_shares": {"O": 0.4, "Si": 0.01, "Hf": 0.01, "B": 0.01, "Ag": 0.57}, "lowest_empty_state_shares": {"O": 0.45, "Si": 0.01, "Hf": 0.19, "B": 0.05, "Ag": 0.31}, "threshold_shift_V": 0.032, "largest_force_left_eV_per_angstrom": 0.208, "dopants": {"Ag": {"effective_coordination_number": 2.7, "oxygen_bond_angstrom": 2.251, "share_of_its_oxygens_on_Si": 0.33, "share_of_its_oxygens_on_Hf": 0.67}, "B": {"effective_coordination_number": 2.79, "oxygen_bond_angstrom": 1.347, "share_of_its_oxygens_on_Si": 0.31, "share_of_its_oxygens_on_Hf": 0.62}}, "Si_O_Si_bridges": 43, "oxygens_on_one_Si": 10, "O_O_bonds": 0}, "structure_from_the_learned_potentials": {"cell_angstrom": [10.5, 10.5, 29.0], "elements": "O O O O O Si Si O Si Si Si Si O O O O O O Si O O O Si O Si Si O Si Si O O O O O O Si O O O O Si O O O O Si Si Si O O O Si Si Si O O O O O O O Si O O O Si O O Si Si O O Hf O O O Hf Hf O O O O Hf O O Hf O O Hf O Hf O O O Hf O O O O O Hf Hf O O O O O O O Hf O O O O O O O Hf Hf Hf Hf O O O O O Hf O O Hf Hf O O Hf Hf O O Hf Hf O Hf Hf O O B O O O Ag B O B O Ag O O B O O O B B", "tags": "000111011101001011000011101100111010001100010100101011000010011110001111122112112121112111222211122221122222211211121122211122222212112112111221111111111111111111", "positions_angstrom": [[0.65, 7.372, 8.864], [7.923, 1.244, 9.093], [8.606, 9.774, 6.08], [0.169, 3.138, 12.934], [3.199, 9.958, 10.501], [7.665, 6.925, 10.249], [7.054, 9.508, 6.522], [6.557, 7.968, 10.73], [8.186, 2.793, 9.427], [5.192, 7.77, 11.557], [3.577, 5.791, 7.455], [1.623, 9.123, 14.636], [9.646, 9.429, 8.387], [1.666, 3.479, 5.528], [9.082, 7.673, 10.405], [0.365, 2.667, 7.626], [9.19, 4.207, 14.984], [1.635, 6.489, 11.265], [6.63, 6.561, 7.258], [2.725, 1.775, 7.149], [2.504, 6.864, 6.856], [7.392, 6.573, 8.702], [2.654, 1.148, 13.036], [1.548, 0.98, 11.82], [7.044, 4.164, 11.691], [6.426, 0.661, 8.83], [5.623, 0.506, 10.211], [9.471, 2.614, 12.018], [10.016, 9.482, 6.819], [9.395, 3.806, 5.755], [9.526, 2.774, 10.404], [7.572, 5.631, 11.216], [7.579, 0.13, 14.239], [0.58, 0.2, 6.636], [4.987, 9.254, 12.164], [1.262, 1.297, 7.639], [8.175, 3.65, 8.068], [7.003, 2.709, 5.829], [6.922, 3.314, 10.312], [4.048, 7.251, 10.522], [0.353, 3.848, 6.479], [1.536, 0.612, 9.068], [5.041, 6.431, 7.546], [4.107, 1.147, 12.312], [3.737, 4.37, 6.709], [1.374, 6.638, 12.882], [5.783, 1.675, 6.138], [3.136, 2.977, 6.144], [8.229, 3.466, 12.551], [4.432, 2.27, 5.411], [2.466, 10.399, 14.072], [7.929, 3.869, 6.481], [3.014, 5.968, 10.478], [1.678, 10.481, 10.527], [6.676, 9.743, 8.095], [6.801, 7.912, 6.353], [5.627, 1.62, 7.772], [6.175, 0.134, 5.696], [3.629, 4.84, 11.434], [0.434, 5.36, 7.096], [0.163, 8.031, 6.403], [10.212, 8.466, 9.583], [0.545, 9.344, 10.654], [5.852, 4.037, 12.723], [1.172, 8.188, 13.384], [0.928, 6.899, 7.309], [2.892, 5.455, 8.886], [7.207, 5.324, 6.371], [4.521, 10.497, 11.261], [0.079, 4.31, 14.088], [2.623, 2.568, 13.788], [10.171, 5.186, 17.733], [0.07, 2.522, 18.402], [1.57, 0.134, 21.576], [10.314, 8.239, 23.586], [6.783, 6.628, 19.889], [6.848, 7.922, 18.215], [3.318, 1.55, 22.06], [4.8, 3.72, 18.394], [1.604, 1.144, 17.976], [6.819, 0.181, 23.531], [0.356, 9.661, 15.507], [10.316, 6.799, 22.063], [1.449, 7.339, 17.74], [5.121, 1.255, 17.812], [8.725, 5.262, 19.492], [5.066, 7.914, 21.773], [3.358, 9.294, 19.449], [1.743, 10.375, 19.551], [6.708, 1.299, 19.93], [5.067, 9.387, 23.161], [8.578, 5.385, 21.577], [3.317, 0.181, 23.533], [8.564, 7.911, 21.775], [3.326, 2.383, 18.006], [3.384, 1.355, 19.894], [10.005, 2.595, 16.491], [6.813, 8.24, 23.589], [5.066, 2.665, 21.769], [6.818, 5.43, 23.532], [5.067, 4.136, 23.16], [1.401, 5.597, 19.252], [5.463, 6.318, 17.605], [10.32, 5.43, 23.536], [3.317, 5.432, 23.534], [3.318, 8.241, 23.587], [8.578, 0.134, 21.577], [1.569, 5.384, 21.577], [10.319, 0.179, 23.534], [4.34, 5.215, 13.298], [8.576, 1.514, 18.282], [8.567, 2.662, 21.774], [10.278, 6.61, 19.968], [0.027, 9.402, 18.985], [2.612, 6.07, 13.715], [1.566, 7.912, 21.776], [8.433, 9.107, 17.651], [10.321, 8.636, 17.082], [3.315, 6.801, 22.062], [6.814, 6.801, 22.063], [1.567, 9.386, 23.162], [5.44, 9.142, 17.613], [7.038, 4.107, 19.442], [1.876, 3.738, 18.597], [5.072, 0.138, 21.576], [10.319, 2.99, 23.584], [8.567, 9.385, 23.162], [6.815, 2.991, 23.585], [1.57, 2.662, 21.772], [1.569, 4.136, 23.161], [8.654, 10.431, 19.445], [3.319, 2.99, 23.586], [6.898, 9.276, 19.727], [5.176, 5.342, 19.448], [6.816, 1.552, 22.061], [10.086, 3.879, 19.808], [7.692, 3.32, 16.604], [8.57, 4.136, 23.161], [5.084, 10.338, 19.364], [10.396, 1.188, 19.996], [6.73, 2.522, 18.256], [10.318, 1.549, 22.06], [5.068, 5.386, 21.575], [3.308, 6.137, 19.813], [2.412, 7.294, 16.744], [1.326, 4.045, 15.084], [5.334, 6.804, 12.824], [2.482, 8.25, 15.75], [6.228, 10.112, 15.841], [8.957, 3.311, 16.066], [3.265, 6.244, 16.812], [9.408, 6.107, 17.075], [9.12, 1.026, 12.453], [7.12, 5.128, 14.908], [8.174, 6.297, 17.695], [0.075, 5.745, 13.345], [2.301, 3.087, 15.034], [4.986, 5.504, 15.356], [9.796, 6.977, 16.126], [3.04, 2.738, 16.089], [8.333, 0.569, 13.376], [4.6, 6.028, 16.53]]}, "structure_after_r2SCAN": {"cell_angstrom": [10.5, 10.5, 29.0], "elements": "O O O O O Si Si O Si Si Si Si O O O O O O Si O O O Si O Si Si O Si Si O O O O O O Si O O O O Si O O O O Si Si Si O O O Si Si Si O O O O O O O Si O O O Si O O Si Si O O Hf O O O Hf Hf O O O O Hf O O Hf O O Hf O Hf O O O Hf O O O O O Hf Hf O O O O O O O Hf O O O O O O O Hf Hf Hf Hf O O O O O Hf O O Hf Hf O O Hf Hf O O Hf Hf O Hf Hf O O B O O O Ag B O B O Ag O O B O O O B B", "tags": "000111011101001011000011101100111010001100010100101011000010011110001111122112112121112111222211122221122222211211121122211122222212112112111221111111111111111111", "positions_angstrom": [[0.65, 7.372, 8.864], [7.923, 1.244, 9.093], [8.606, 9.774, 6.08], [0.218, 3.39, 12.764], [3.186, 9.937, 10.524], [7.696, 6.906, 10.25], [7.054, 9.508, 6.522], [6.625, 7.966, 10.774], [8.177, 2.796, 9.414], [5.244, 7.726, 11.561], [3.577, 5.791, 7.455], [1.482, 9.414, 14.493], [9.646, 9.429, 8.387], [1.666, 3.479, 5.528], [9.114, 7.648, 10.401], [0.365, 2.667, 7.626], [9.255, 4.396, 14.81], [1.7, 6.66, 11.186], [6.63, 6.561, 7.258], [2.725, 1.775, 7.149], [2.504, 6.864, 6.856], [7.392, 6.573, 8.702], [2.688, 1.315, 12.931], [1.583, 1.085, 11.739], [7.039, 4.135, 11.663], [6.426, 0.661, 8.83], [5.632, 0.457, 10.209], [9.527, 2.693, 11.967], [10.016, 9.482, 6.819], [9.395, 3.806, 5.755], [9.531, 2.829, 10.354], [7.619, 5.589, 11.196], [7.525, 0.153, 13.919], [0.58, 0.2, 6.636], [4.96, 9.2, 12.169], [1.262, 1.297, 7.639], [8.175, 3.65, 8.068], [7.003, 2.709, 5.829], [6.897, 3.298, 10.282], [4.152, 7.206, 10.473], [0.353, 3.848, 6.479], [1.536, 0.612, 9.068], [5.041, 6.431, 7.546], [4.156, 1.147, 12.281], [3.737, 4.37, 6.709], [1.473, 6.865, 12.791], [5.783, 1.675, 6.138], [3.136, 2.977, 6.144], [8.198, 3.385, 12.522], [4.432, 2.27, 5.411], [2.396, 10.688, 14.078], [7.929, 3.869, 6.481], [3.032, 6.003, 10.446], [1.679, 10.494, 10.521], [6.676, 9.743, 8.095], [6.801, 7.912, 6.353], [5.627, 1.62, 7.772], [6.175, 0.134, 5.696], [3.533, 4.833, 11.413], [0.434, 5.36, 7.096], [0.163, 8.031, 6.403], [10.22, 8.472, 9.582], [0.53, 9.375, 10.652], [5.829, 4.029, 12.668], [1.267, 8.432, 13.23], [0.928, 6.899, 7.309], [2.892, 5.455, 8.886], [7.207, 5.324, 6.371], [4.53, 10.452, 11.261], [0.148, 4.533, 13.939], [2.699, 2.812, 13.549], [10.16, 5.188, 17.475], [0.138, 2.631, 18.115], [1.638, 0.204, 21.316], [10.382, 8.31, 23.326], [6.862, 6.7, 19.647], [6.928, 8.015, 17.982], [3.385, 1.621, 21.799], [4.863, 3.802, 18.153], [1.665, 1.25, 17.697], [6.887, 0.251, 23.27], [0.092, 9.866, 15.191], [10.383, 6.87, 21.802], [1.472, 7.303, 17.637], [5.19, 1.335, 17.546], [8.787, 5.335, 19.24], [5.134, 7.984, 21.512], [3.417, 9.396, 19.161], [1.814, 10.49, 19.288], [6.777, 1.377, 19.658], [5.135, 9.457, 22.901], [8.646, 5.456, 21.316], [3.384, 0.252, 23.272], [8.631, 7.982, 21.514], [3.401, 2.465, 17.746], [3.444, 1.447, 19.634], [10.055, 2.67, 16.196], [6.881, 8.31, 23.328], [5.134, 2.735, 21.509], [6.886, 5.5, 23.271], [5.135, 4.207, 22.899], [1.435, 5.614, 19.071], [5.508, 6.431, 17.395], [10.387, 5.501, 23.276], [3.385, 5.502, 23.274], [3.385, 8.312, 23.326], [8.646, 0.204, 21.316], [1.637, 5.454, 21.317], [10.387, 0.25, 23.274], [4.288, 5.167, 13.247], [8.644, 1.614, 18.025], [8.635, 2.733, 21.514], [10.308, 6.694, 19.715], [0.122, 9.518, 18.7], [2.724, 6.333, 13.618], [1.634, 7.982, 21.515], [8.52, 9.178, 17.426], [10.417, 8.732, 16.82], [3.383, 6.872, 21.801], [6.882, 6.871, 21.802], [1.635, 9.457, 22.901], [5.514, 9.222, 17.367], [7.114, 4.175, 19.18], [1.956, 3.824, 18.289], [5.139, 0.208, 21.316], [10.386, 3.06, 23.323], [8.635, 9.456, 22.901], [6.883, 3.061, 23.325], [1.637, 2.733, 21.512], [1.637, 4.206, 22.901], [8.725, 10.526, 19.173], [3.387, 3.06, 23.325], [6.96, 9.36, 19.488], [5.248, 5.418, 19.2], [6.884, 1.623, 21.8], [10.231, 3.998, 19.574], [7.738, 3.397, 16.333], [8.638, 4.206, 22.9], [5.156, 10.423, 19.1], [10.462, 1.295, 19.724], [6.784, 2.609, 17.987], [10.386, 1.619, 21.799], [5.136, 5.457, 21.315], [3.371, 6.162, 19.562], [2.386, 7.488, 16.639], [1.406, 4.231, 14.918], [5.389, 6.713, 12.787], [2.115, 8.607, 15.823], [6.292, 10.102, 15.576], [9.008, 3.418, 15.819], [3.38, 6.633, 16.43], [9.45, 6.17, 16.832], [9.349, 1.098, 12.457], [7.157, 5.281, 14.692], [8.22, 6.387, 17.445], [0.167, 5.988, 13.256], [2.365, 3.265, 14.83], [4.998, 5.415, 15.258], [9.884, 7.057, 15.92], [3.126, 2.864, 15.839], [8.429, 0.604, 13.227], [4.651, 6.163, 16.32]]}, "run_times": ["melt and quench of 2 cells with the learned potential PET-MAD, 64 runs (162 atoms): 2,825 to 5,617 s each on 4 vCPUs (AMD EPYC, Intel Xeon).", "r²SCAN relaxation, 127 runs (162 atoms): 125 to 1,172 s each on 16 vCPUs (AMD EPYC, Intel Xeon).", "HSE06 single point, 4 runs (162 atoms): 470 to 717 s each on 16 vCPUs (AMD EPYC, Intel Xeon)."]}